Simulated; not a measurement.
{"defect": "a vacancy of O", "place": "7.5 Å from the electrode's outer plane at interface 2, in the amorphous Al₂O₃", "stack": "amorphous Al₂O₃ between Mo(110) electrodes with 6.2 more O per nm²", "series": ["A vacancy of O, in a stack of amorphous Al₂O₃ between Mo(110) electrodes with 6.2 more O per nm², by its depth"], "model": "The clean cell has 259 atoms and an area of 112 Å², with sides of 10.3 and 10.9 Å. It repeats the electrode and the oxide with no vacuum, so it's a shorted capacitor with two interfaces, whose outer planes of metal are 19.3 Å apart. The electrode is 5 atomic planes of bcc Mo(110). It has r²SCAN's lattice. The oxide has 7 O atoms beyond its formula for each interface. So thin a glass lies partly in layers along the electrodes. The learned potential PET-MAD melted the oxide and cooled it over 19 ps to its bulk's density, with springs that kept the electrode whole and the layers from mixing. r²SCAN took one of 3 such stacks, in which less space charge was frozen than in the lowest, tried 14 local disturbances on it (none of the last round lowered it by over 0.06 eV), and relaxed its atoms and period. It is one model, and a real interface has many structures. A barrier comes from a straight line through the oxide's inner potentials, extended towards the metal, though in a glass they can bend. ", "method": "Plane-wave PAW DFT, with waves that fade out about a cutoff of 510 eV and end at 561, a shifted 2×2×1 k-mesh and 0.2 eV of Gaussian smearing, extrapolated to none. The meta-GGA r²SCAN and the screened hybrid HSE06 each relaxed all the atoms, and the meta-GGA LAK is a single point on r²SCAN's structures. Each functional's last run had a search for lower electronic states, and a free spin unless a note says otherwise. A hybrid gives the oxide the widest gap of these, and is the least suited to the metal. The learned potential PET-MAD relaxed 19 starts at this site. r²SCAN relaxed 3 of the resulting forms and the unrelaxed site, and then the lowest with its ions moved as for a higher and a lower charge. HSE06 began from r²SCAN's lowest, from any near rival of another charge, from the unrelaxed site, and with those moves if a level lay near the Fermi level. Before r²SCAN's lowest form was chosen, another learned potential relaxed 64 distortions of the best so far, which gave no new form to try. The lattice is the clean stack's. Every formation energy includes r²SCAN's step to a 4×4×1 mesh, which is +0.02 eV. The oxide's band edges are its bulk's in the same functional, lined up by the potential at its inner atoms. A glass's lie in the tails of its bands. The cell is neutral, so any charge on the defect comes from the electrodes, whose Fermi level sets it. Every value is for this cell's 8.9 × 10¹³ defects per cm², with no correction to a lone defect. Inside the oxide that density favours smaller charges, lowers a positive defect's levels and raises a negative one's. No value has vibrations or temperature.", "known_errors": "Against 10 measured barriers for electrons, in stacks with stoichiometric interfaces, HSE06 was 1.34 eV off on average (42% of their size), mostly too low. That failed our check, as it did no better between like cases than predicting no change. Against 8 measured barriers for electrons, in stacks with oxidised interfaces, HSE06 was 0.80 eV off on average (25% of their size), mostly too low. That failed our check, as it did no better between like cases than predicting no change. A defect's shift of the barrier had the measured sign in 9 of 9 cases in HSE06, as a median over sites, though 7 of those medians were under 0.1 eV. No formation energy or size of a shift was checked. Where this model's barriers differ from a real gate's, a defect inside the oxide can take another charge there, and its energy differs by about its charge times that. In r²SCAN, doubling the cell's area (at one k-point) lowered the formation energies of charged defects inside the oxide by 0.07 to 0.21 eV in HfO₂ (four cases, averaging 3.5% of their mean size) and by 0.4 to 0.5 eV in SiO₂ (three, 23%). It moved two in amorphous Al₂O₃ by −0.1 and +0.7 eV, the second of which had rebuilt the small cell's glass, and two at an interface by up to 0.06 eV. A harder search, from other random starts, agreed within 0.02 eV in 22 of 23 sampled cases, and lowered one O vacancy in a glass by 1.4 eV (23%). Both used only PET-MAD. Further starts from another learned potential lowered 5 of 50 cases by over 0.1 eV, by a median of 0.4 eV (19%) and up to 4.8, and the method says whether this case had those. No search annealed, so a lower form can still be missed, above all in a glass.", "notes": ["In HSE06 and r²SCAN the bonding also changed over 5 Å from the defect (Al120–O193, Al135–O231 and Mo3–O231), which is particular to this model, and the bands' shifts include that dipole.", "In LAK charge 0 is only 0.05 eV higher.", "By a continuum model that is good to about a factor of two, with a charge of +2 its periodic copies raise the formation energy by roughly 0.5 eV, against a lone defect's between the same electrodes."], "conventions": "A formation energy exchanges atoms with O₂ molecules. Edges and peaks count from the Fermi level, and the near atoms' places from the defect, with z rising through the oxide from interface 1 to 2. The barrier runs from the Fermi level to the oxide's conduction edge, and HSE06's is for its own relaxed stack. The bands' shift fades towards a far electrode because the two are shorted. A peak is one in the density of Kohn–Sham states on the oxide's atoms near the defect, between −5 and +2.8 eV, and isn't a charge transition level. An orbital of both spins that lay wholly on those atoms would count as two states. The defect's charge state counts from the clean site, and is inferred from the count of electrons, the spin and the electrode's gain of Bader electrons, where those agree. Other charge states are given if they were found within 0.7 eV in r²SCAN, or 0.35 in HSE06. The electrode's gain is a tenth to four fifths of the charge, since the oxide's polarisation offsets part of it, and its outer layer can take part. The energy of moving this site's O atom elsewhere is the vacancy's formation energy plus that of the O in its new place, in a separate cell with r²SCAN's structure, so the two don't interact. A negative scavenging energy means that the electrode's interior would take it. An O that is added at the interface often takes another's site and pushes that one along it or into the oxide, so its energy depends on this model's structure.", "the_site_in_the_clean_stack_in_r²SCAN": [{"atom": "O244", "bonds_angstrom": ["Al 1.76", "Al 1.83", "Al 1.84"], "bader_charge": -1.73}], "formation_energy_eV": {"HSE06": 6.3, "LAK": 6.81, "r²SCAN": 6.59}, "inferred_charge_state": {"HSE06": "+2", "LAK": "+2", "r²SCAN": "+2"}, "other_charge_states_found_eV_higher": {"HSE06": {"0": 0.32}, "LAK": {"0": 0.05}, "r²SCAN": {"0": 0.31}}, "scavenging_energies_eV": {"between the electrode's inner atoms": {"HSE06": 5.61, "LAK": 5.79, "r²SCAN": 5.46}}, "moving_its_O_to_the_nearer_interface_eV": {"HSE06": 2.4, "LAK": 2.75, "r²SCAN": 2.48}, "electron_barrier_of_the_clean_interface_eV": {"HSE06": 1.6, "LAK": 1.44, "r²SCAN": 1.4}, "agreement_of_the_functionals": {"formation_energy": "the same sign in all, with a spread of 0.51 eV, or 8% of its mean size"}, "relaxed_structure": {"HSE06": {"bonds_angstrom": {"Al183": {"O85": 1.73, "O102": 1.76, "O129": 1.76, "O182": 1.85}, "Al122": {"O158": 1.74, "O138": 1.77, "O115": 1.82, "O187": 1.82}, "Al170": {"O188": 1.75, "O208": 1.79, "O133": 1.8, "O138": 1.81}}, "distances_across_the_vacancy_angstrom": {"Al183–Al122": {"now": 4.33, "clean": 2.98}, "Al122–Al170": {"now": 3.14, "clean": 2.99}, "Al183–Al170": {"now": 4.71, "clean": 3.35}}, "new_bonds_between_host_atoms_angstrom": {"O115–Al122": 1.82, "Al120–O193": 2.05, "Al135–O231": 2.04, "O138–Al170": 1.81, "O182–Al183": 1.85, "Al228–O232": 2.03}, "broken_bonds_angstrom": {"Mo3–O231": 2.95, "O138–Al229": 2.85, "Al170–O232": 2.37}, "largest_move_of_a_host_atom_angstrom": {"within 5 Å": 1.15, "beyond": 0.56}, "near_atoms_angstrom": {"Al170": [1.44, -0.87, 0.9], "O138": [-0.1, -0.98, 1.86], "O208": [1.21, -1.93, -0.52], "Al122": [-1.18, 0.41, 2.09], "O158": [-0.38, 1.86, 1.55], "O133": [2.15, 0.77, 1.13], "O102": [-2.14, -0.44, -1.75], "O129": [-1.86, 2.05, -0.68], "Al183": [-1.52, 1.16, -2.16], "O187": [-2.76, 0.08, 1.26], "Al171": [-0.64, 3.0, 0.21], "O85": [0.08, 1.4, -2.78], "Al95": [1.43, 2.38, 1.79], "O100": [1.13, 3.13, 0.08], "Al125": [-3.33, -0.46, -0.38], "Al119": [0.41, -2.9, -1.71], "O104": [-1.99, -2.77, 1.12], "O188": [2.29, -2.13, 1.76], "O115": [-1.2, 0.62, 3.89], "O182": [-2.12, 2.6, -3.15]}}, "r²SCAN": {"bonds_angstrom": {"Al183": {"O85": 1.73, "O102": 1.76, "O129": 1.77, "O182": 1.86}, "Al122": {"O158": 1.74, "O138": 1.77, "O187": 1.81, "O115": 1.81}, "Al170": {"O188": 1.76, "O208": 1.79, "O133": 1.8, "O138": 1.81}}, "distances_across_the_vacancy_angstrom": {"Al122–Al170": {"now": 3.14, "clean": 2.99}, "Al183–Al122": {"now": 4.3, "clean": 2.99}, "Al183–Al170": {"now": 4.7, "clean": 3.36}}, "new_bonds_between_host_atoms_angstrom": {"O115–Al122": 1.81, "Al120–O193": 2.02, "Al135–O231": 2.06, "O138–Al170": 1.81, "O182–Al183": 1.86, "Al228–O232": 2.03}, "broken_bonds_angstrom": {"Mo3–O231": 2.95, "O138–Al229": 2.85, "Al170–O232": 2.37}, "largest_move_of_a_host_atom_angstrom": {"within 5 Å": 1.14, "beyond": 0.55}}}, "other_minima_without_the_electronic_search": {"HSE06": [{"eV_higher": 0.32}], "r²SCAN": [{"eV_higher": 0.31}]}, "electrons": {"HSE06": {"oxide_edges_nearest_the_defect_in_the_clean_stack_eV": {"valence": -3.8, "conduction": 1.63}, "those_edges_as_the_layer_of_defects_shifts_them_eV": {"valence": -4.33, "conduction": 1.11}, "peaks_that_it_adds_in_that_gap": "none found", "bader_electrons_gained_by_the_electrode": 0.99, "bader_charges": {"Al183": 2.56, "Al122": 2.57, "Al170": 2.57}, "their_changes_from_the_clean_stack": {"Al183": -0.01, "Al122": 0.0, "Al170": -0.02}, "spin_on_the_near_atoms_muB": 0.0, "shift_of_the_oxide's_bands_eV_by_distance_from_that_interface": {"4 Å": -0.36, "7 Å": -0.46, "10 Å": -0.59, "13 Å": -0.43, "16 Å": -0.14}}, "LAK": {"oxide_edges_nearest_the_defect_in_the_clean_stack_eV": {"valence": -3.02, "conduction": 1.46}, "those_edges_as_the_layer_of_defects_shifts_them_eV": {"valence": -3.61, "conduction": 0.87}, "peaks_that_it_adds_in_that_gap": "none found", "bader_electrons_gained_by_the_electrode": 0.99, "bader_charges": {"Al183": 2.58, "Al122": 2.59, "Al170": 2.59}, "their_changes_from_the_clean_stack": {"Al183": -0.01, "Al122": 0.0, "Al170": -0.01}, "spin_on_the_near_atoms_muB": 0.0, "shift_of_the_oxide's_bands_eV_by_distance_from_that_interface": {"4 Å": -0.44, "7 Å": -0.53, "10 Å": -0.63, "13 Å": -0.45, "16 Å": -0.16}}, "r²SCAN": {"oxide_edges_nearest_the_defect_in_the_clean_stack_eV": {"valence": -2.95, "conduction": 1.42}, "those_edges_as_the_layer_of_defects_shifts_them_eV": {"valence": -3.53, "conduction": 0.84}, "peaks_that_it_adds_in_that_gap": "none found", "bader_electrons_gained_by_the_electrode": 0.95, "bader_charges": {"Al183": 2.57, "Al122": 2.58, "Al170": 2.58}, "their_changes_from_the_clean_stack": {"Al183": -0.01, "Al122": 0.0, "Al170": -0.02}, "spin_on_the_near_atoms_muB": 0.0, "shift_of_the_oxide's_bands_eV_by_distance_from_that_interface": {"4 Å": -0.43, "7 Å": -0.52, "10 Å": -0.62, "13 Å": -0.45, "16 Å": -0.16}}}, "run_times": ["search of the defect's forms with the learned potential PET-MAD, 3 runs (258 to 260 atoms): 132 to 312 s each on 16 vCPUs (AMD EPYC, Intel Xeon).", "relaxation with r²SCAN, 21 runs (258 to 260 atoms): 69 to 1,188 s each on 16 vCPUs (AMD EPYC, Intel Xeon).", "single point with r²SCAN, 9 runs (258 to 260 atoms): 272 to 1,179 s each on 16 vCPUs (AMD EPYC, Intel Xeon).", "relaxations with a learned potential, and not DFT, 3 runs (258 to 260 atoms): 9 to 11 s each on one shared H100.", "single point with HSE06, 3 runs (258 to 259 atoms): 155 to 162 s each on one H200.", "relaxation with HSE06 (259 atoms): 38 s on one H100.", "single point with HSE06, 3 runs (259 to 260 atoms): 148 to 203 s each on one H100.", "relaxation with HSE06, 4 runs (258 to 259 atoms): 30 to 49 s each on one H200.", "single point with LAK, 5 runs (258 to 260 atoms): 894 to 1,856 s each on 16 vCPUs (AMD EPYC).", "survey of an interstitial's places with the learned potential PET-MAD, 2 runs (260 atoms): 127 to 163 s each on 16 vCPUs (AMD EPYC, Intel Xeon).", "single point with PBEsol, 3 runs (259 to 260 atoms): 379 to 781 s each on 16 vCPUs (AMD EPYC)."]}